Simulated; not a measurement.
{"formula": "Sc3MgGa12", "space_group": "P4/mmm", "property": "electric field gradients and quadrupole couplings", "method": {"name": "r²SCAN", "program": "dft", "known_error": "In our tests on 74 crystals, 83 quadrupole couplings of various elements lay typically 10% from the measured ones, and within 25% four times in five, though small ones can be far off."}, "notes": ["The gradients are for atoms at rest. Vzz is the tensor's principal value of largest size. A coupling is the size of eQVzz/h, for the isotope's tabulated quadrupole moment Q (Stone, IAEA, INDC(NDS)-0833, 2021). A site's number counts its element's sites in the structure's order."], "caution": "Some of these results are doubtful; see the notes after them.", "values": {"sites": {"Sc1": {"Vzz_1e21_V_per_m2": null}, "Sc2": {"Vzz_1e21_V_per_m2": null}, "Mg": {"Vzz_1e21_V_per_m2": 0.33, "asymmetry": 0.0, "isotope": "25Mg", "quadrupole_coupling_size_MHz": 1.58, "highest_NQR_line_MHz": 0.474}, "Ga1": {"Vzz_1e21_V_per_m2": 6.77, "asymmetry": 0.0, "Vzz_axis": "along c", "isotope": "69Ga", "quadrupole_coupling_size_MHz": 28.0, "highest_NQR_line_MHz": 14.0}, "Ga2": {"Vzz_1e21_V_per_m2": 1.85, "asymmetry": 0.0, "Vzz_axis": "along c", "isotope": "69Ga", "quadrupole_coupling_size_MHz": 7.67, "highest_NQR_line_MHz": 3.83}, "Ga3": {"Vzz_1e21_V_per_m2": 6.69, "asymmetry": 0.0, "Vzz_axis": "along c", "isotope": "69Ga", "quadrupole_coupling_size_MHz": 27.7, "highest_NQR_line_MHz": 13.8}, "Ga4": {"Vzz_1e21_V_per_m2": 6.55, "asymmetry": 0.05, "Vzz_axis": "at right angles to c", "isotope": "69Ga", "quadrupole_coupling_size_MHz": 27.1, "highest_NQR_line_MHz": 13.5}, "Ga5": {"Vzz_1e21_V_per_m2": 4.68, "asymmetry": 0.13, "Vzz_axis": "at right angles to c", "isotope": "69Ga", "quadrupole_coupling_size_MHz": 19.4, "highest_NQR_line_MHz": 9.71}}}, "structure": {"cell": {"a": 4.084, "c": 16.398}, "sites": [["Sc", "1a", 0, 0, 0], ["Sc", "2g", 0, 0, 0.248], ["Mg", "1b", 0, 0, 0.5], ["Ga", "1c", 0.5, 0.5, 0], ["Ga", "1d", 0.5, 0.5, 0.5], ["Ga", "2h", 0.5, 0.5, 0.2473], ["Ga", "4i", 0, 0.5, 0.1242], ["Ga", "4i", 0, 0.5, 0.3751]], "relaxed_in": "r²SCAN", "starting_structure": "a calculated one from the Alexandria database"}, "ground_state": {"method": "r²SCAN", "program": "dft", "energy_above_hull_meV_per_atom": 34, "magnetic_order": "none"}, "notes_on_the_results": {"notes": ["In 10²¹ V/m², Vzz comes out as −0.12 (asymmetry 0.00) at Sc1 and −0.03 (asymmetry 0.00) at Sc2. That isn't given as a value, since it changes much with the k-points.", "At Ga1, a coarser mesh of k-points changes the gradient by 5%.", "At Ga5, a coarser mesh of k-points changes the gradient by 6%.", "By Löwdin's projections, Ga1's p orbital along the axis of Vzz holds 0.59 electrons, and the two across it 0.76 each on average; Ga3's p orbital along the axis of Vzz holds 0.59 electrons, and the two across it 0.76 each on average; Ga4's p orbital along the axis of Vzz holds 0.60 electrons, and the two across it 0.77 each on average. These counts move charge from anions to cations, so they compare only between sites with like neighbours, and to about 0.03 electron. In our tests an imbalance of under 0.2 electron followed the gradient poorly.", "At Mg, a coarser mesh of k-points may change the gradient by up to a quarter, or by 0.04 × 10²¹ V/m² where it is small."]}, "run_times": {"this_property": ["r²SCAN single point with electric field gradients (16 atoms, 676 k-points): 16 s on 16 vCPUs (Intel Xeon).", "r²SCAN single point with electric field gradients (16 atoms, 324 k-points): 49 s on 4 vCPUs (Intel Xeon).", "r²SCAN single point (16 atoms, 768 k-points): 17 s on 16 vCPUs (AMD EPYC).", "Together these used 12 vCPU-minutes."]}}